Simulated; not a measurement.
{"formula": "CaCuScTe2S", "space_group": "Cmcm", "property": "refractive index and optical absorption", "method": {"name": "r²SCAN by independent particles, moved to HSE06's gap, without excitons, local fields, phonons or spin–orbit coupling", "program": "dft", "known_error": "In our tests on 54 crystals with direct gaps over 1.2 eV, it missed the refractive index measured below the gap by 3% on average, while Abbe numbers were about a quarter too high, and absorption near the edge was often only half the measured."}, "notes": ["If p, d or f levels of Te form a band edge, spin–orbit coupling mixes them, which can brighten a weak or forbidden transition, though not one that parity forbids, and can shrink the spread between polarisations.", "The onsets share the error of HSE06's gap. In our tests on 80 compounds of Cu or Ag, HSE06 missed the measured gap by 0.35 eV on average, and was usually too narrow.", "The remaining notes are on the crystal's structure and ground state.", "r²SCAN puts Cu's and Ag's filled d levels too high, so such a compound's gap is typically 0.6 to 1.1 eV too narrow, and can close.", "With spin–orbit coupling a gap in r²SCAN is usually too narrow, so it needn't be nearer the real one than the gap without."], "caution": "Some of these results are doubtful; see the notes after them.", "values": {"refractive_index_at_long_wavelengths": 3.04, "electronic_permittivity": 9.26, "refractive_index_at_589_nm": 3.42, "refractive_index_at_589_nm_by_polarisation": {"along a": 3.29, "along b": 3.55, "along c": 3.44}, "birefringence_at_long_wavelengths": 0.201, "birefringence_at_589_nm": 0.256, "abbe_number": null, "onset_of_direct_absorption_at_1_per_μm_eV": 1.48, "onset_above_band_gap_eV": 0.5, "onset_of_direct_absorption_at_10_per_μm_eV": 2.42, "direct_absorption_at_589_nm_per_μm": 7.2, "efficiency_of_an_ideal_solar_cell_0.5_μm_thick_by_direct_absorption_percent": 18.6}, "structure": {"cell": {"a": 4.045, "b": 13.871, "c": 10.107}, "sites": [["Ca", "4c", 0, 0.2793, 0.25], ["Cu", "4c", 0, 0.5159, 0.25], ["Sc", "4a", 0, 0, 0], ["Te", "8f", 0, 0.3557, 0.5614], ["S", "4c", 0, 0.9307, 0.25]], "relaxed_in": "r²SCAN", "starting_structure": "a calculated one from the Open Quantum Materials Database"}, "ground_state": {"method": "r²SCAN", "program": "dft", "energy_above_hull_meV_per_atom": 70, "magnetic_order": "none"}, "notes_on_the_results": {"notes": ["Every transition is moved up by 0.57 eV, which makes the least direct gap 1.39 eV, as in HSE06. The band gap in HSE06 is 0.98 eV, and without phonons nothing is absorbed between the two.", "The transition across r²SCAN's least direct gap, at Γ, is weak: its Kane energy 2|p|²/m is 0.27 eV, as a mean over polarisations (0.81 along a, 0.00 along b and 0.00 along c). The first transition at that point whose mean Kane energy is 1 eV or more lies 0.46 eV higher.", "Some polarisation reaches 1 per μm at 1.42 eV, and at 2.17 eV all of them do, a spread of 0.76 eV. By axis, it is first reached at 1.42 eV along a, 1.70 eV along b and 2.17 eV along c.", "Up to 8 eV, the mean ε₂, smoothed by 0.1 eV, has peaks of 9.8 at 3.2 eV and 10 at 5.0 eV.", "Light of 589 nm lies above the direct gap, so the index there is the real part of a complex one, which we haven't tested and which can change fast with the wavelength. The mean index rises by 0.5047 from 656 to 486 nm, for an Abbe number of 4.8, which doesn't count, since the crystal absorbs at or near those wavelengths.", "Sunlight (AM1.5G) offers 49.5 mA/cm² above the band gap of 0.98 eV, of which a film 500 nm thick on a mirror, with no reflection at its front, absorbs 30.0 by direct transitions. With only the radiative loss of a perfect absorber with that gap, a film's efficiency would be 18.6%. With so indirect a gap a real film also absorbs with a phonon's help, as silicon does, and could be far more efficient.", "Spin–orbit coupling, which is left out, narrows the least direct gap by 0.17 eV, and may move the onsets by as much. The absorption at 589 nm could then be much stronger."]}, "run_times": {"this_property": ["HSE06 single point with band energies (12 atoms, 81 k-points, bands at 3 k-points): 31 s on 16 vCPUs (AMD EPYC).", "HSE06 single point (12 atoms, 81 k-points): 27 s on 16 vCPUs (AMD EPYC).", "r²SCAN single point with independent-particle optics (12 atoms, 120 k-points, 60-point k-mesh for the optics, 151 bands, k·p interpolation between the k-points): 87 s on 4 vCPUs (AMD EPYC).", "r²SCAN single point with independent-particle optics (12 atoms, 120 k-points, 1 k-point for the optics, 38 empty bands): 30 s on 4 vCPUs (AMD EPYC).", "Together these used 23 vCPU-minutes."]}}